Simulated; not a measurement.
{"formula": "LaPdIn4", "space_group": "Cmcm", "property": "electron–phonon coupling and superconductivity", "method": {"name": "Harmonic phonons and their coupling to the electrons by linear response in r²SCAN, without spin–orbit coupling, and then the isotropic Eliashberg equations, with an assumed μ* of 0.13, the conventional value (arXiv:cond-mat/9604124), which we take at the phonons' root mean square energy", "program": "dft", "known_error": "In our tests on 39 superconductors it gave 0.3 to 5.5 times the measured transition temperature, and typically 1.3 times, on 20 its λ was typically 1.5 times the value inferred from experiment, and a few metals that hardly superconduct, or don't, got transitions of up to 12 K."}, "notes": ["The mesh of phonons stands for a supercell 13 Å wide. The electrons' smearing of 0.4 eV, with which the phonons were calculated, can hide a weak charge-density wave. For the sums over the Fermi surface, the phonons and their coupling were interpolated onto a much denser mesh.", "A transition temperature of zero means that none was found down to 0.1 K."], "caution": "Some of these results are doubtful; see the notes after them.", "values": {"electron_phonon_coupling_lambda": 0.36, "lambda_by_the_element_that_moves": {"La": 0.07, "Pd": 0.04, "In": 0.25}, "three_lowest_branches_share_of_lambda_percent": 17, "most_strongly_coupled_share_of_the_zone_that_gives_half_of_lambda_percent": 47, "superconducting_temperature_K": 0.0, "superconducting_temperature_at_other_mu_star_K": {"0.10": 0.21, "0.16": 0}, "superconducting_temperature_anisotropic_K": 0.0, "sommerfeld_coefficient_with_phonon_enhancement_mJ_per_K2_per_mol_of_formula_units": 6.4, "states_of_both_spins_at_fermi_level_per_eV_per_atom": 0.33, "plasma_energy_eV": 4.1, "root_mean_square_fermi_speed_1e6_m_per_s": 0.69, "coupling_weighted_logarithmic_mean_phonon_energy_meV": 9.2, "coupling_weighted_root_mean_square_phonon_energy_meV": 11, "lambda_times_mean_square_phonon_energy_meV2": 43, "phonon_energy_below_which_half_of_lambda_lies_meV": 9.1, "highest_phonon_energy_meV": 24}, "structure": {"cell": {"a": 4.593, "b": 17.072, "c": 7.385}, "sites": [["La", "4c", 0, 0.3809, 0.25], ["Pd", "4c", 0, 0.725, 0.25], ["In", "4a", 0, 0, 0], ["In", "4c", 0, 0.5699, 0.25], ["In", "8f", 0, 0.1844, 0.05]], "relaxed_in": "r²SCAN", "starting_structure": "a calculated one from the Open Quantum Materials Database"}, "ground_state": {"method": "r²SCAN", "program": "dft", "energy_above_hull_meV_per_atom": 0, "magnetic_order": "none"}, "notes_on_the_results": {"notes": ["With an eighth of the points on the mesh for the Fermi surface, λ comes out within 1%. The full mesh's density of states is within 3% of the converged one. The phonons' own mesh wasn't refined. At q = (0, 0, 0.5), q = (0, 1, 0), q = (0.5, 0.5, 0) and q = (0.5, 0.5, 0.5) in the reciprocal axes of the cell that is given, where a distortion would double the primitive cell, the phonons are merely interpolated, so an instability there could be missed."]}, "run_times": {"this_property": ["r²SCAN single point (12 atoms, 45 k-points): 15 s on 4 vCPUs (Intel Xeon).", "r²SCAN single point (12 atoms, 360 k-points): 9 s on 16 vCPUs (AMD EPYC).", "r²SCAN relaxation (12 atoms, 160 k-points, 3 steps): 10 s on 16 vCPUs (Intel Xeon).", "r²SCAN DFPT electron–phonon coupling with its ground state, Boltzmann resistivity and Eliashberg equations (12 atoms, 162 k-points, 6-point q-mesh, 1,296-point fine k- and q-mesh): 2.3 h on 60 vCPUs (Intel Xeon).", "Together these used 141 vCPU-hours."]}}